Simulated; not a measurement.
{"formula": "AgPO3", "space_group": "P2_1/c", "property": "orbital make-up of the electronic states", "method": {"name": "r²SCAN, with Löwdin's projections of the states", "program": "our DFT code", "known_error": "In our tests on 61 crystals, our DFT code and VASP agreed within 0.05 eV on a centre and 1 point on a share nine times in ten, but another choice of orbitals often changes a share by 10 to 60% of itself, and typically moves a centre by 0.1 eV, or by 0.3 for an early metal's d and 0.7 for a metal's p."}, "notes": ["Our DFT code projects the states on free atoms' orbitals, made orthogonal by Löwdin's method, and our own script averages over energy, so counts and shares are approximate.", "A shell's centre is the mean energy of the middle 80% of its filled states, over all its element's atoms, and its marks are the means around their 10% and 90% points. Its count includes its share of the bonds, so a formally empty shell has one too.", "Energies are from the valence-band top, and states are counted down to −12 eV. A shell may have gaps between its marks, so its centre is a mean and needn't be a level. Weight in a distant band can pull a mark far out, and the centre too.", "The shares of the highest filled and the lowest empty state are means over any states that are degenerate with them. Those within 0.3 eV can differ, since a flatter band nearby can outweigh that state.", "The remaining notes are on the crystal's structure and ground state.", "A crystal with this formula and space group has been made, but this one began from another, predicted structure, and needn't have the same arrangement of atoms.", "r²SCAN puts Cu's and Ag's filled d levels too high, so such a compound's gap is typically 0.8 to 1.5 eV too narrow, and can close."], "caution": "Some of these results are doubtful; see the notes after them.", "values": {"filled_shells": {"Ag 4d": {"electrons_per_atom": 9.9, "centre_eV": -1.42, "lower_mark_eV": -3.1, "upper_mark_eV": -0.6}, "P 3p": {"electrons_per_atom": 1.1, "centre_eV": -6.82, "lower_mark_eV": -10.7, "upper_mark_eV": -3.1}, "O 2p": {"electrons_per_atom": 4.9, "centre_eV": -4.29, "lower_mark_eV": -7.9, "upper_mark_eV": -1.7}}, "shares_within_0.3_eV_of_the_valence_band_top_percent": {"Ag 4d": 67, "O 2p": 28, "P 3p": 1, "the rest": 5}, "shares_within_0.3_eV_of_the_conduction_band_bottom_percent": {"Ag 4d": 8, "O 2p": 7, "the rest": 85}, "shares_of_the_highest_filled_state_percent": {"Ag 4d": 64, "O 2p": 31, "P 3p": 1, "the rest": 4}, "shares_of_the_lowest_empty_state_percent": {"Ag 4d": 9, "O 2p": 5, "the rest": 86}}, "structure": {"cell": {"a": 5.826, "b": 4.278, "c": 11.271, "beta": 109.72}, "sites": [["Ag", "4e", 0.1685, 0.1391, 0.4221], ["P", "4e", 0.3563, 0.6277, 0.6709], ["O", "4e", 0.1174, 0.0072, 0.1679], ["O", "4e", 0.3841, 0.7743, 0.5564], ["O", "4e", 0.4335, 0.6309, 0.2868]], "relaxed_in": "r²SCAN", "starting_structure": "a calculated one from the Materials Project"}, "ground_state": {"method": "r²SCAN", "program": "our DFT code", "energy_above_hull_meV_per_atom": 14, "magnetic_order": "none"}, "notes_on_the_results": {"notes": ["What a shell has below the lowest energy that is counted, as in the 2s bands of N, O and F, is left out, so its count can be short. That limit may run through a band here, so the marks and centres of P 3p may depend on it.", "The rest of the states lies in shells that aren't named, such as most elements' outer s, or in no orbital, as between the atoms. At the conduction-band bottom it is so large that the named shells are a poor description. Most metals' empty p shells aren't projected on, so their neighbours' counts and shares take in part of that weight.", "The remaining notes are on the crystal's structure and ground state.", "The crystal's relaxation moved far from the starting structure.", "The crystal lies 14 meV per atom above another structure of this formula, a measured one (COD 2229539) in space group P2_1/c too but with its atoms arranged differently."]}, "run_times": {"this_property": ["Our DFT code, r²SCAN single point with density of states (20 atoms, 90 k-points, 780-point k-mesh for the density of states): 21 s on 16 vCPUs (AMD EPYC)."]}}